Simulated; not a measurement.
{"material": "amorphous La₀.₈Dy₀.₂O₁.₅ on GaN", "family": "amorphous insulators on GaN and silicon carbide", "design": {"channel": "GaN", "host": "La", "guest": "Dy", "share": 0.2, "nitrogen": 0}, "what": "one periodic stack of amorphous La₀.₈Dy₀.₂O₁.₅ and GaN(0001), with two interfaces", "formula": "Dy8Ga120La32H18N120O69", "method": "Quenched from the melt with the learned potential PET-MAD, and partly relaxed in r²SCAN (our DFT code) with the channel's inner planes held. The barriers use this stack's line-up, HSE06 edges for the channel, and dielectric-dependent PBE0 edges for the vibrating glass. The channel is two mirrored halves, whose backs are capped with hydrogen and face each other across a gap.", "check_against_measurements": {"summary": "Barriers for holes were compared with 18 photoemission values from three groups, mostly of simple oxides on GaN. A change of insulator within one group's values was 0.63 eV off, against 1.03 eV for predicting no change, but among the metal oxides alone it was hardly better than predicting no change. Barriers for electrons failed the same check (1.6 eV off, no better than no change), and oxynitrides, the interface's own dipole and the other properties are unchecked.", "properties": {"barrier for holes": {"bar": "missed, with an error in a change of 0.63 eV, where 0.5 was allowed and predicting no change gives 1.03", "least_change_taken_as_resolved": "0.65 eV"}}, "failed": {"barrier for electrons": "an error in a change of 1.63 eV, against a bar of 0.50 and 1.60 for predicting no change"}}, "known_limit": "Against 12 measured cases on GaN and SiC, ten of this method's conduction edges were within about 0.8 eV, as often high as low. MgO's was about 3 eV too low, and that of an oxide of Al and Ti 1.5 eV too high. So a change in the barrier for electrons between insulators was no better than predicting none. Where our DFT code holds a lanthanide's 4f shell in the core, it uses pslibrary's PAW files with an added f projector. That projector was set by agreement with VASP, so a repeat in VASP isn't wholly independent.", "caveats": ["The learned potential treated Dy as Y. DFT has Dy with its 4f shell in the core, so the edges leave out any 4f levels.", "By our own rule, a cell is partly crystallised if its cations' strongest Bragg peak is over half a perfect crystal's. Glassy ones have 0.15 to 0.4 of it, and some lie between.", "The hybrid's gaps of these glasses can miss those of real films by about 2 eV either way. Silica's is 9.9 eV against a measured 8.9 (Afanas'ev and Stesmans, 2000), and MgO's barriers on GaN are 2.3 eV for holes and 0.1 for electrons, against a measured 1.2 and 2.8 (Supardan and colleagues, 2019)."], "against_photoemission": "This very pair wasn't compared. In the check's La₂O₃ on GaN, the barrier for holes is 0.97 eV below one group's measured value. This design may miss by another amount.", "quench_ps": 13.8, "partly_crystallised": false, "strongest_bragg_peak_of_the_cations": 0.34, "barriers_ev": {"electrons": 2.113, "holes": -0.274}, "r2scan_gap_at_one_k_point_ev": 1.569, "largest_force_left_ev_angstrom": 0.635, "structure_from_learned_potential": {"lattice_angstrom": [[9.567, 5.524, 0.0], [-9.567, 5.524, 0.0], [0.0, 0.0, 49.464]], "sites_fractional": [["Ga", 0.0045, 0.5034, 0.5678], ["Ga", 0.171, 0.8321, 0.5698], ["Ga", 0.0051, 0.9937, 0.5665], ["Ga", 0.163, 0.326, 0.5692], ["Ga", 0.3347, 0.6615, 0.5703], ["Ga", 0.336, 0.1669, 0.5585], ["Ga", 0.4979, 0.4951, 0.5671], ["Ga", 0.6758, 0.8434, 0.5695], ["Ga", 0.5015, 0.9972, 0.5605], ["Ga", 0.6637, 0.3286, 0.5694], ["Ga", 0.8321, 0.6632, 0.5694], ["Ga", 0.8381, 0.1686, 0.5581], ["N", 0.1739, 0.6692, 0.5551], ["N", 0.3361, 0.9991, 0.5534], ["N", 0.1673, 0.1641, 0.5537], ["N", 0.3293, 0.4929, 0.555], ["N", 0.5025, 0.8306, 0.5554], ["N", 0.5039, 0.3325, 0.5528], ["N", 0.6665, 0.6698, 0.5561], ["N", 0.8403, 0.0017, 0.5534], ["N", 0.6681, 0.1649, 0.5534], ["N", 0.8308, 0.4951, 0.5554], ["N", 0.0017, 0.8264, 0.5544], ["N", 0.004, 0.3357, 0.5534], ["Ga", 0.1682, 0.6674, 0.5156], ["Ga", 0.3314, 0.9973, 0.5129], ["Ga", 0.1644, 0.167, 0.5137], ["Ga", 0.3327, 0.4993, 0.5155], ["Ga", 0.4998, 0.8297, 0.5146], ["Ga", 0.5028, 0.336, 0.5134], ["Ga", 0.6675, 0.6672, 0.5158], ["Ga", 0.8336, 0.9973, 0.5136], ["Ga", 0.6663, 0.1684, 0.5129], ["Ga", 0.8335, 0.5002, 0.5157], ["Ga", 0.9999, 0.831, 0.5152], ["Ga", 0.0036, 0.337, 0.5137], ["N", 0.0, 0.5, 0.5018], ["N", 0.1667, 0.8333, 0.5018], ["N", 0.0, 0.0, 0.5018], ["N", 0.1667, 0.3333, 0.5018], ["N", 0.3333, 0.6667, 0.5018], ["N", 0.3333, 0.1667, 0.5018], ["N", 0.5, 0.5, 0.5018], ["N", 0.6667, 0.8333, 0.5018], ["N", 0.5, 0.0, 0.5018], ["N", 0.6667, 0.3333, 0.5018], ["N", 0.8333, 0.6667, 0.5018], ["N", 0.8333, 0.1667, 0.5018], ["Ga", 0.0, 0.5, 0.4622], ["Ga", 0.1667, 0.8333, 0.4622], ["Ga", 0.0, 0.0, 0.4622], ["Ga", 0.1667, 0.3333, 0.4622], ["Ga", 0.3333, 0.6667, 0.4622], ["Ga", 0.3333, 0.1667, 0.4622], ["Ga", 0.5, 0.5, 0.4622], ["Ga", 0.6667, 0.8333, 0.4622], ["Ga", 0.5, 0.0, 0.4622], ["Ga", 0.6667, 0.3333, 0.4622], ["Ga", 0.8333, 0.6667, 0.4622], ["Ga", 0.8333, 0.1667, 0.4622], ["N", 0.1667, 0.6667, 0.4493], ["N", 0.3333, 1.0, 0.4493], ["N", 0.1667, 0.1667, 0.4493], ["N", 0.3333, 0.5, 0.4493], ["N", 0.5, 0.8333, 0.4493], ["N", 0.5, 0.3333, 0.4493], ["N", 0.6667, 0.6667, 0.4493], ["N", 0.8333, 1.0, 0.4493], ["N", 0.6667, 0.1667, 0.4493], ["N", 0.8333, 0.5, 0.4493], ["N", 0.0, 0.8333, 0.4493], ["N", 1.0, 0.3333, 0.4493], ["Ga", 0.1667, 0.6667, 0.4097], ["Ga", 0.3333, 1.0, 0.4097], ["Ga", 0.1667, 0.1667, 0.4097], ["Ga", 0.3333, 0.5, 0.4097], ["Ga", 0.5, 0.8333, 0.4097], ["Ga", 0.5, 0.3333, 0.4097], ["Ga", 0.6667, 0.6667, 0.4097], ["Ga", 0.8333, 1.0, 0.4097], ["Ga", 0.6667, 0.1667, 0.4097], ["Ga", 0.8333, 0.5, 0.4097], ["Ga", 0.0, 0.8333, 0.4097], ["Ga", 1.0, 0.3333, 0.4097], ["N", 0.0, 0.5, 0.3968], ["N", 0.1667, 0.8333, 0.3968], ["N", 0.0, 0.0, 0.3968], ["N", 0.1667, 0.3333, 0.3968], ["N", 0.3333, 0.6667, 0.3968], ["N", 0.3333, 0.1667, 0.3968], ["N", 0.5, 0.5, 0.3968], ["N", 0.6667, 0.8333, 0.3968], ["N", 0.5, 0.0, 0.3968], ["N", 0.6667, 0.3333, 0.3968], ["N", 0.8333, 0.6667, 0.3968], ["N", 0.8333, 0.1667, 0.3968], ["Ga", 0.0, 0.5, 0.3572], ["Ga", 0.1667, 0.8333, 0.3572], ["Ga", 0.0, 0.0, 0.3572], ["Ga", 0.1667, 0.3333, 0.3572], ["Ga", 0.3333, 0.6667, 0.3572], ["Ga", 0.3333, 0.1667, 0.3572], ["Ga", 0.5, 0.5, 0.3572], ["Ga", 0.6667, 0.8333, 0.3572], ["Ga", 0.5, 0.0, 0.3572], ["Ga", 0.6667, 0.3333, 0.3572], ["Ga", 0.8333, 0.6667, 0.3572], ["Ga", 0.8333, 0.1667, 0.3572], ["N", 0.1667, 0.6667, 0.3443], ["N", 0.3333, 1.0, 0.3443], ["N", 0.1667, 0.1667, 0.3443], ["N", 0.3333, 0.5, 0.3443], ["N", 0.5, 0.8333, 0.3443], ["N", 0.5, 0.3333, 0.3443], ["N", 0.6667, 0.6667, 0.3443], ["N", 0.8333, 1.0, 0.3443], ["N", 0.6667, 0.1667, 0.3443], ["N", 0.8333, 0.5, 0.3443], ["N", 0.0, 0.8333, 0.3443], ["N", 1.0, 0.3333, 0.3443], ["H", 0.3333, 1.0, 0.3236], ["H", 0.1667, 0.1667, 0.3236], ["H", 0.3333, 0.5, 0.3236], ["H", 0.5, 0.8333, 0.3236], ["H", 0.6667, 0.6667, 0.3236], ["H", 0.6667, 0.1667, 0.3236], ["H", 0.8333, 0.5, 0.3236], ["H", 0.0, 0.8333, 0.3236], ["H", 1.0, 0.3333, 0.3236], ["Ga", 0.9934, 0.4941, 0.0], ["Ga", 0.1776, 0.8416, 0.002], ["Ga", 0.0062, 0.0008, 0.9964], ["Ga", 0.1676, 0.3363, 0.9989], ["Ga", 0.3346, 0.6676, 0.0069], ["Ga", 0.3379, 0.172, 0.9994], ["Ga", 0.5098, 0.5033, 0.9992], ["Ga", 0.6672, 0.8327, 0.0001], ["Ga", 0.4999, 0.0045, 0.9983], ["Ga", 0.6674, 0.3339, 0.0102], ["Ga", 0.8348, 0.6712, 0.0009], ["Ga", 0.8382, 0.1694, 0.9973], ["N", 0.1638, 0.663, 0.0129], ["N", 0.3409, 0.0089, 0.014], ["N", 0.1694, 0.1704, 0.0117], ["N", 0.3393, 0.5014, 0.0123], ["N", 0.5005, 0.8382, 0.0129], ["N", 0.5012, 0.3365, 0.0145], ["N", 0.6682, 0.6691, 0.0139], ["N", 0.837, 0.0017, 0.011], ["N", 0.6707, 0.1665, 0.0128], ["N", 0.8343, 0.5035, 0.0145], ["N", 0.0058, 0.8361, 0.0128], ["N", 0.0007, 0.3329, 0.0128], ["Ga", 0.1647, 0.6661, 0.0533], ["Ga", 0.335, 0.002, 0.0529], ["Ga", 0.1661, 0.1662, 0.0515], ["Ga", 0.3338, 0.498, 0.0529], ["Ga", 0.502, 0.8357, 0.0531], ["Ga", 0.4972, 0.3334, 0.0539], ["Ga", 0.6667, 0.6668, 0.0528], ["Ga", 0.8353, 0.0007, 0.0513], ["Ga", 0.6676, 0.1635, 0.0532], ["Ga", 0.836, 0.5032, 0.0541], ["Ga", 0.0007, 0.835, 0.0522], ["Ga", 0.9999, 0.3325, 0.0522], ["N", 0.0, 0.5, 0.0654], ["N", 0.1667, 0.8333, 0.0654], ["N", 0.0, 0.0, 0.0654], ["N", 0.1667, 0.3333, 0.0654], ["N", 0.3333, 0.6667, 0.0654], ["N", 0.3333, 0.1667, 0.0654], ["N", 0.5, 0.5, 0.0654], ["N", 0.6667, 0.8333, 0.0654], ["N", 0.5, 0.0, 0.0654], ["N", 0.6667, 0.3333, 0.0654], ["N", 0.8333, 0.6667, 0.0654], ["N", 0.8333, 0.1667, 0.0654], ["Ga", 0.0, 0.5, 0.105], ["Ga", 0.1667, 0.8333, 0.105], ["Ga", 0.0, 0.0, 0.105], ["Ga", 0.1667, 0.3333, 0.105], ["Ga", 0.3333, 0.6667, 0.105], ["Ga", 0.3333, 0.1667, 0.105], ["Ga", 0.5, 0.5, 0.105], ["Ga", 0.6667, 0.8333, 0.105], ["Ga", 0.5, 0.0, 0.105], ["Ga", 0.6667, 0.3333, 0.105], ["Ga", 0.8333, 0.6667, 0.105], ["Ga", 0.8333, 0.1667, 0.105], ["N", 0.1667, 0.6667, 0.118], ["N", 0.3333, 1.0, 0.118], ["N", 0.1667, 0.1667, 0.118], ["N", 0.3333, 0.5, 0.118], ["N", 0.5, 0.8333, 0.118], ["N", 0.5, 0.3333, 0.118], ["N", 0.6667, 0.6667, 0.118], ["N", 0.8333, 1.0, 0.118], ["N", 0.6667, 0.1667, 0.118], ["N", 0.8333, 0.5, 0.118], ["N", 0.0, 0.8333, 0.118], ["N", 1.0, 0.3333, 0.118], ["Ga", 0.1667, 0.6667, 0.1575], ["Ga", 0.3333, 1.0, 0.1575], ["Ga", 0.1667, 0.1667, 0.1575], ["Ga", 0.3333, 0.5, 0.1575], ["Ga", 0.5, 0.8333, 0.1575], ["Ga", 0.5, 0.3333, 0.1575], ["Ga", 0.6667, 0.6667, 0.1575], ["Ga", 0.8333, 1.0, 0.1575], ["Ga", 0.6667, 0.1667, 0.1575], ["Ga", 0.8333, 0.5, 0.1575], ["Ga", 0.0, 0.8333, 0.1575], ["Ga", 1.0, 0.3333, 0.1575], ["N", 0.0, 0.5, 0.1705], ["N", 0.1667, 0.8333, 0.1705], ["N", 0.0, 0.0, 0.1705], ["N", 0.1667, 0.3333, 0.1705], ["N", 0.3333, 0.6667, 0.1705], ["N", 0.3333, 0.1667, 0.1705], ["N", 0.5, 0.5, 0.1705], ["N", 0.6667, 0.8333, 0.1705], ["N", 0.5, 0.0, 0.1705], ["N", 0.6667, 0.3333, 0.1705], ["N", 0.8333, 0.6667, 0.1705], ["N", 0.8333, 0.1667, 0.1705], ["Ga", 0.0, 0.5, 0.21], ["Ga", 0.1667, 0.8333, 0.21], ["Ga", 0.0, 0.0, 0.21], ["Ga", 0.1667, 0.3333, 0.21], ["Ga", 0.3333, 0.6667, 0.21], ["Ga", 0.3333, 0.1667, 0.21], ["Ga", 0.5, 0.5, 0.21], ["Ga", 0.6667, 0.8333, 0.21], ["Ga", 0.5, 0.0, 0.21], ["Ga", 0.6667, 0.3333, 0.21], ["Ga", 0.8333, 0.6667, 0.21], ["Ga", 0.8333, 0.1667, 0.21], ["N", 0.1667, 0.6667, 0.223], ["N", 0.3333, 1.0, 0.223], ["N", 0.1667, 0.1667, 0.223], ["N", 0.3333, 0.5, 0.223], ["N", 0.5, 0.8333, 0.223], ["N", 0.5, 0.3333, 0.223], ["N", 0.6667, 0.6667, 0.223], ["N", 0.8333, 1.0, 0.223], ["N", 0.6667, 0.1667, 0.223], ["N", 0.8333, 0.5, 0.223], ["N", 0.0, 0.8333, 0.223], ["N", 1.0, 0.3333, 0.223], ["H", 0.3333, 1.0, 0.2436], ["H", 0.1667, 0.1667, 0.2436], ["H", 0.3333, 0.5, 0.2436], ["H", 0.5, 0.8333, 0.2436], ["H", 0.6667, 0.6667, 0.2436], ["H", 0.6667, 0.1667, 0.2436], ["H", 0.8333, 0.5, 0.2436], ["H", 0.0, 0.8333, 0.2436], ["H", 1.0, 0.3333, 0.2436], ["La", 0.1021, 0.8676, 0.8299], ["O", 0.879, 0.1134, 0.7662], ["O", 0.0781, 0.8021, 0.7093], ["La", 0.3123, 0.8963, 0.6971], ["O", 0.8318, 0.3394, 0.9101], ["O", 0.0192, 0.4981, 0.6039], ["O", 0.6239, 0.6998, 0.6714], ["O", 0.5309, 0.4884, 0.9627], ["O", 0.0574, 0.5681, 0.7444], ["O", 0.8302, 0.6653, 0.9644], ["La", 0.3203, 0.6492, 0.884], ["La", 0.2162, 0.2118, 0.7039], ["O", 0.632, 0.2819, 0.6046], ["O", 0.3194, 0.4059, 0.7767], ["La", 0.7922, 0.7424, 0.797], ["O", 0.5823, 0.315, 0.7501], ["Dy", 0.6672, 0.3774, 0.8268], ["La", 0.9116, 0.0736, 0.6297], ["O", 0.8325, 0.6587, 0.6066], ["O", 0.5846, 0.0281, 0.78], ["O", 0.7032, 0.8909, 0.6058], ["O", 0.496, 0.4615, 0.6031], ["La", 0.3828, 0.1619, 0.8695], ["O", 0.1481, 0.8778, 0.9112], ["La", 0.4216, 0.2793, 0.6342], ["La", 0.5714, 0.6653, 0.6275], ["O", 0.2887, 0.1738, 0.91], ["O", 0.2953, 0.9381, 0.8014], ["O", 0.1418, 0.6897, 0.8531], ["La", 0.7071, 0.8271, 0.8677], ["O", 0.2893, 0.6831, 0.6838], ["O", 0.6123, 0.5068, 0.8008], ["La", 0.1008, 0.1678, 0.7759], ["O", 0.8117, 0.3467, 0.7989], ["O", 0.8309, 0.0672, 0.8531], ["La", 0.8276, 0.4552, 0.7572], ["O", 0.8144, 0.4191, 0.7098], ["O", 0.5728, 0.1567, 0.8413], ["La", 0.2694, 0.5898, 0.7512], ["O", 0.1121, 0.5707, 0.9119], ["Dy", 0.0671, 0.2233, 0.8576], ["O", 0.8004, 0.6546, 0.7523], ["La", 0.8526, 0.7766, 0.6938], ["O", 0.8355, 0.1804, 0.9599], ["La", 0.7917, 0.1339, 0.8058], ["La", 0.7089, 0.1665, 0.8773], ["La", 0.9379, 0.5809, 0.8831], ["O", 0.2817, 0.6238, 0.7994], ["O", 0.9877, 0.6625, 0.798], ["La", 0.0362, 0.7037, 0.9434], ["O", 0.2202, 0.4526, 0.8562], ["O", 0.8582, 0.7527, 0.8464], ["Dy", 0.3467, 0.0324, 0.9368], ["O", 0.5794, 0.925, 0.8909], ["O", 0.3738, 0.1979, 0.9632], ["La", 0.6723, 0.9319, 0.7425], ["O", 0.1572, 0.0897, 0.8536], ["O", 0.7904, 0.8646, 0.9117], ["O", 0.0056, 0.987, 0.603], ["O", 0.3389, 0.1333, 0.6773], ["O", 0.4643, 0.5892, 0.9108], ["La", 0.5824, 0.2819, 0.7], ["Dy", 0.4124, 0.5707, 0.691], ["La", 0.0859, 0.808, 0.7563], ["O", 0.6301, 0.8108, 0.7887], ["La", 0.3953, 0.4903, 0.8225], ["O", 0.2226, 0.1, 0.7426], ["O", 0.4441, 0.3927, 0.7099], ["O", 0.3042, 0.8377, 0.7447], ["O", 0.2247, 0.8507, 0.9663], ["O", 0.6373, 0.8084, 0.9637], ["Dy", 0.0183, 0.8203, 0.6285], ["O", 0.1198, 0.2853, 0.6053], ["Dy", 0.0098, 0.3575, 0.9339], ["O", 0.3587, 0.6453, 0.6064], ["Dy", 0.6718, 0.6678, 0.9361], ["O", 0.7612, 0.5486, 0.9146], ["O", 0.5184, 0.026, 0.9615], ["La", 0.8267, 0.4499, 0.6326], ["O", 0.5397, 0.1682, 0.9098], ["La", 0.0376, 0.0159, 0.9155], ["O", 0.0211, 0.942, 0.7914], ["O", 0.8453, 0.9364, 0.718], ["Dy", 0.1775, 0.4717, 0.6295], ["La", 0.0376, 0.5321, 0.6935], ["O", 0.2007, 0.8714, 0.6052], ["O", 0.0279, 0.9955, 0.9601], ["La", 0.0556, 0.5114, 0.8192], ["La", 0.3388, 0.369, 0.9339], ["O", 0.4871, 0.7098, 0.8457], ["O", 0.1732, 0.3667, 0.9623], ["O", 0.9885, 0.3799, 0.6555], ["O", 0.9589, 0.6531, 0.659], ["La", 0.4292, 0.0803, 0.7615], ["O", 0.8448, 0.4125, 0.853], ["O", 0.344, 0.4424, 0.6524], ["O", 0.0477, 0.2304, 0.9034], ["O", 0.0406, 0.2716, 0.8144], ["La", 0.6684, 0.9813, 0.9357], ["La", 0.6895, 0.3524, 0.9403], ["O", 0.9601, 0.9472, 0.657], ["O", 0.9522, 0.4784, 0.9637], ["O", 0.6132, 0.3781, 0.6565], ["O", 0.4965, 0.6769, 0.732], ["La", 0.4444, 0.8459, 0.8107], ["La", 0.5306, 0.4957, 0.7531], ["O", 0.4833, 0.3669, 0.8495], ["O", 0.2022, 0.4176, 0.7146], ["O", 0.5263, 0.0567, 0.7173]]}, "structure_after_r2scan": {"lattice_angstrom": [[9.567, 5.524, 0.0], [-9.567, 5.524, 0.0], [0.0, 0.0, 49.464]], "sites_fractional": [["Ga", 0.0031, 0.5064, 0.5691], ["Ga", 0.1675, 0.8338, 0.5706], ["Ga", 0.0035, 0.9984, 0.5672], ["Ga", 0.1652, 0.3326, 0.57], ["Ga", 0.3345, 0.6652, 0.5701], ["Ga", 0.3354, 0.1689, 0.5597], ["Ga", 0.4993, 0.4999, 0.5671], ["Ga", 0.6748, 0.8469, 0.5699], ["Ga", 0.502, 0.0002, 0.562], ["Ga", 0.6637, 0.3331, 0.5694], ["Ga", 0.832, 0.6693, 0.5699], ["Ga", 0.8374, 0.1701, 0.5598], ["N", 0.1719, 0.6716, 0.5553], ["N", 0.3355, 0.0008, 0.5539], ["N", 0.1679, 0.1685, 0.554], ["N", 0.3303, 0.4973, 0.5548], ["N", 0.5018, 0.8339, 0.5549], ["N", 0.5026, 0.3347, 0.5529], ["N", 0.667, 0.6738, 0.5557], ["N", 0.8391, 0.0041, 0.5532], ["N", 0.668, 0.1678, 0.5537], ["N", 0.8311, 0.5003, 0.5557], ["N", 0.0012, 0.8314, 0.5545], ["N", 0.0027, 0.3386, 0.5541], ["Ga", 0.1679, 0.6677, 0.5161], ["Ga", 0.3315, 0.9976, 0.5137], ["Ga", 0.1646, 0.1675, 0.5144], ["Ga", 0.3326, 0.4996, 0.5157], ["Ga", 0.4999, 0.8305, 0.5151], ["Ga", 0.5024, 0.3359, 0.5139], ["Ga", 0.6678, 0.6681, 0.5161], ["Ga", 0.8335, 0.998, 0.514], ["Ga", 0.6664, 0.1683, 0.5136], ["Ga", 0.8338, 0.5012, 0.5162], ["Ga", 0.9997, 0.8316, 0.5156], ["Ga", 0.0032, 0.3372, 0.5145], ["N", 0.0, 0.5, 0.5018], ["N", 0.1667, 0.8333, 0.5018], ["N", 0.0, 0.0, 0.5018], ["N", 0.1667, 0.3333, 0.5018], ["N", 0.3333, 0.6667, 0.5018], ["N", 0.3333, 0.1667, 0.5018], ["N", 0.5, 0.5, 0.5018], ["N", 0.6667, 0.8333, 0.5018], ["N", 0.5, 0.0, 0.5018], ["N", 0.6667, 0.3333, 0.5018], ["N", 0.8333, 0.6667, 0.5018], ["N", 0.8333, 0.1667, 0.5018], ["Ga", 0.0, 0.5, 0.4622], ["Ga", 0.1667, 0.8333, 0.4622], ["Ga", 0.0, 0.0, 0.4622], ["Ga", 0.1667, 0.3333, 0.4622], ["Ga", 0.3333, 0.6667, 0.4622], ["Ga", 0.3333, 0.1667, 0.4622], ["Ga", 0.5, 0.5, 0.4622], ["Ga", 0.6667, 0.8333, 0.4622], ["Ga", 0.5, 0.0, 0.4622], ["Ga", 0.6667, 0.3333, 0.4622], ["Ga", 0.8333, 0.6667, 0.4622], ["Ga", 0.8333, 0.1667, 0.4622], ["N", 0.1667, 0.6667, 0.4493], ["N", 0.3333, 1.0, 0.4493], ["N", 0.1667, 0.1667, 0.4493], ["N", 0.3333, 0.5, 0.4493], ["N", 0.5, 0.8333, 0.4493], ["N", 0.5, 0.3333, 0.4493], ["N", 0.6667, 0.6667, 0.4493], ["N", 0.8333, 1.0, 0.4493], ["N", 0.6667, 0.1667, 0.4493], ["N", 0.8333, 0.5, 0.4493], ["N", 0.0, 0.8333, 0.4493], ["N", 1.0, 0.3333, 0.4493], ["Ga", 0.1667, 0.6667, 0.4097], ["Ga", 0.3333, 1.0, 0.4097], ["Ga", 0.1667, 0.1667, 0.4097], ["Ga", 0.3333, 0.5, 0.4097], ["Ga", 0.5, 0.8333, 0.4097], ["Ga", 0.5, 0.3333, 0.4097], ["Ga", 0.6667, 0.6667, 0.4097], ["Ga", 0.8333, 1.0, 0.4097], ["Ga", 0.6667, 0.1667, 0.4097], ["Ga", 0.8333, 0.5, 0.4097], ["Ga", 0.0, 0.8333, 0.4097], ["Ga", 1.0, 0.3333, 0.4097], ["N", 0.0, 0.5, 0.3968], ["N", 0.1667, 0.8333, 0.3968], ["N", 0.0, 0.0, 0.3968], ["N", 0.1667, 0.3333, 0.3968], ["N", 0.3333, 0.6667, 0.3968], ["N", 0.3333, 0.1667, 0.3968], ["N", 0.5, 0.5, 0.3968], ["N", 0.6667, 0.8333, 0.3968], ["N", 0.5, 0.0, 0.3968], ["N", 0.6667, 0.3333, 0.3968], ["N", 0.8333, 0.6667, 0.3968], ["N", 0.8333, 0.1667, 0.3968], ["Ga", 0.0, 0.5, 0.3572], ["Ga", 0.1667, 0.8333, 0.3572], ["Ga", 0.0, 0.0, 0.3572], ["Ga", 0.1667, 0.3333, 0.3572], ["Ga", 0.3333, 0.6667, 0.3572], ["Ga", 0.3333, 0.1667, 0.3572], ["Ga", 0.5, 0.5, 0.3572], ["Ga", 0.6667, 0.8333, 0.3572], ["Ga", 0.5, 0.0, 0.3572], ["Ga", 0.6667, 0.3333, 0.3572], ["Ga", 0.8333, 0.6667, 0.3572], ["Ga", 0.8333, 0.1667, 0.3572], ["N", 0.1667, 0.6667, 0.3443], ["N", 0.3333, 1.0, 0.3443], ["N", 0.1667, 0.1667, 0.3443], ["N", 0.3333, 0.5, 0.3443], ["N", 0.5, 0.8333, 0.3443], ["N", 0.5, 0.3333, 0.3443], ["N", 0.6667, 0.6667, 0.3443], ["N", 0.8333, 1.0, 0.3443], ["N", 0.6667, 0.1667, 0.3443], ["N", 0.8333, 0.5, 0.3443], ["N", 0.0, 0.8333, 0.3443], ["N", 1.0, 0.3333, 0.3443], ["H", 0.3333, 1.0, 0.3236], ["H", 0.1667, 0.1667, 0.3236], ["H", 0.3333, 0.5, 0.3236], ["H", 0.5, 0.8333, 0.3236], ["H", 0.6667, 0.6667, 0.3236], ["H", 0.6667, 0.1667, 0.3236], ["H", 0.8333, 0.5, 0.3236], ["H", 0.0, 0.8333, 0.3236], ["H", 1.0, 0.3333, 0.3236], ["Ga", 0.9892, 0.4899, 0.9994], ["Ga", 0.1718, 0.8368, 0.0009], ["Ga", 0.0049, 0.001, 0.9954], ["Ga", 0.1626, 0.3343, 0.9988], ["Ga", 0.3324, 0.6666, 0.0057], ["Ga", 0.3356, 0.169, 0.9991], ["Ga", 0.5067, 0.5008, 0.9988], ["Ga", 0.6638, 0.8297, 0.9985], ["Ga", 0.4964, 0.0023, 0.997], ["Ga", 0.6669, 0.3348, 0.0093], ["Ga", 0.8324, 0.6728, 0.9997], ["Ga", 0.8329, 0.1645, 0.9966], ["N", 0.1608, 0.6596, 0.0128], ["N", 0.3365, 0.0041, 0.0134], ["N", 0.1683, 0.17, 0.0117], ["N", 0.3364, 0.5001, 0.0121], ["N", 0.4986, 0.837, 0.0124], ["N", 0.4992, 0.3342, 0.0144], ["N", 0.665, 0.6675, 0.0135], ["N", 0.8337, 0.9982, 0.0106], ["N", 0.6668, 0.1653, 0.0123], ["N", 0.8327, 0.505, 0.0142], ["N", 0.0036, 0.8363, 0.0125], ["N", 0.9952, 0.3289, 0.0129], ["Ga", 0.1645, 0.6658, 0.0527], ["Ga", 0.3344, 0.0012, 0.0522], ["Ga", 0.1659, 0.1661, 0.0512], ["Ga", 0.3336, 0.4981, 0.0524], ["Ga", 0.5018, 0.8356, 0.0524], ["Ga", 0.4971, 0.3332, 0.0535], ["Ga", 0.6666, 0.667, 0.0522], ["Ga", 0.8347, 0.9999, 0.0506], ["Ga", 0.6671, 0.1634, 0.0525], ["Ga", 0.8358, 0.5036, 0.0535], ["Ga", 0.0005, 0.835, 0.0517], ["Ga", 0.999, 0.332, 0.0519], ["N", 0.0, 0.5, 0.0654], ["N", 0.1667, 0.8333, 0.0654], ["N", 0.0, 0.0, 0.0654], ["N", 0.1667, 0.3333, 0.0654], ["N", 0.3333, 0.6667, 0.0654], ["N", 0.3333, 0.1667, 0.0654], ["N", 0.5, 0.5, 0.0654], ["N", 0.6667, 0.8333, 0.0654], ["N", 0.5, 0.0, 0.0654], ["N", 0.6667, 0.3333, 0.0654], ["N", 0.8333, 0.6667, 0.0654], ["N", 0.8333, 0.1667, 0.0654], ["Ga", 0.0, 0.5, 0.105], ["Ga", 0.1667, 0.8333, 0.105], ["Ga", 0.0, 0.0, 0.105], ["Ga", 0.1667, 0.3333, 0.105], ["Ga", 0.3333, 0.6667, 0.105], ["Ga", 0.3333, 0.1667, 0.105], ["Ga", 0.5, 0.5, 0.105], ["Ga", 0.6667, 0.8333, 0.105], ["Ga", 0.5, 0.0, 0.105], ["Ga", 0.6667, 0.3333, 0.105], ["Ga", 0.8333, 0.6667, 0.105], ["Ga", 0.8333, 0.1667, 0.105], ["N", 0.1667, 0.6667, 0.118], ["N", 0.3333, 1.0, 0.118], ["N", 0.1667, 0.1667, 0.118], ["N", 0.3333, 0.5, 0.118], ["N", 0.5, 0.8333, 0.118], ["N", 0.5, 0.3333, 0.118], ["N", 0.6667, 0.6667, 0.118], ["N", 0.8333, 1.0, 0.118], ["N", 0.6667, 0.1667, 0.118], ["N", 0.8333, 0.5, 0.118], ["N", 0.0, 0.8333, 0.118], ["N", 1.0, 0.3333, 0.118], ["Ga", 0.1667, 0.6667, 0.1575], ["Ga", 0.3333, 1.0, 0.1575], ["Ga", 0.1667, 0.1667, 0.1575], ["Ga", 0.3333, 0.5, 0.1575], ["Ga", 0.5, 0.8333, 0.1575], ["Ga", 0.5, 0.3333, 0.1575], ["Ga", 0.6667, 0.6667, 0.1575], ["Ga", 0.8333, 1.0, 0.1575], ["Ga", 0.6667, 0.1667, 0.1575], ["Ga", 0.8333, 0.5, 0.1575], ["Ga", 0.0, 0.8333, 0.1575], ["Ga", 1.0, 0.3333, 0.1575], ["N", 0.0, 0.5, 0.1705], ["N", 0.1667, 0.8333, 0.1705], ["N", 0.0, 0.0, 0.1705], ["N", 0.1667, 0.3333, 0.1705], ["N", 0.3333, 0.6667, 0.1705], ["N", 0.3333, 0.1667, 0.1705], ["N", 0.5, 0.5, 0.1705], ["N", 0.6667, 0.8333, 0.1705], ["N", 0.5, 0.0, 0.1705], ["N", 0.6667, 0.3333, 0.1705], ["N", 0.8333, 0.6667, 0.1705], ["N", 0.8333, 0.1667, 0.1705], ["Ga", 0.0, 0.5, 0.21], ["Ga", 0.1667, 0.8333, 0.21], ["Ga", 0.0, 0.0, 0.21], ["Ga", 0.1667, 0.3333, 0.21], ["Ga", 0.3333, 0.6667, 0.21], ["Ga", 0.3333, 0.1667, 0.21], ["Ga", 0.5, 0.5, 0.21], ["Ga", 0.6667, 0.8333, 0.21], ["Ga", 0.5, 0.0, 0.21], ["Ga", 0.6667, 0.3333, 0.21], ["Ga", 0.8333, 0.6667, 0.21], ["Ga", 0.8333, 0.1667, 0.21], ["N", 0.1667, 0.6667, 0.223], ["N", 0.3333, 1.0, 0.223], ["N", 0.1667, 0.1667, 0.223], ["N", 0.3333, 0.5, 0.223], ["N", 0.5, 0.8333, 0.223], ["N", 0.5, 0.3333, 0.223], ["N", 0.6667, 0.6667, 0.223], ["N", 0.8333, 1.0, 0.223], ["N", 0.6667, 0.1667, 0.223], ["N", 0.8333, 0.5, 0.223], ["N", 0.0, 0.8333, 0.223], ["N", 1.0, 0.3333, 0.223], ["H", 0.3333, 1.0, 0.2436], ["H", 0.1667, 0.1667, 0.2436], ["H", 0.3333, 0.5, 0.2436], ["H", 0.5, 0.8333, 0.2436], ["H", 0.6667, 0.6667, 0.2436], ["H", 0.6667, 0.1667, 0.2436], ["H", 0.8333, 0.5, 0.2436], ["H", 0.0, 0.8333, 0.2436], ["H", 1.0, 0.3333, 0.2436], ["La", 0.0504, 0.8411, 0.8265], ["O", 0.836, 0.0934, 0.7608], ["O", 0.0751, 0.8574, 0.7083], ["La", 0.27, 0.8571, 0.691], ["O", 0.8031, 0.3036, 0.909], ["O", 0.0141, 0.5105, 0.6052], ["O", 0.6002, 0.6889, 0.6723], ["O", 0.5233, 0.4781, 0.9628], ["O", 0.0263, 0.5394, 0.7421], ["O", 0.8281, 0.6799, 0.9634], ["La", 0.3009, 0.6217, 0.8848], ["La", 0.1692, 0.1431, 0.6991], ["O", 0.6312, 0.2902, 0.6044], ["O", 0.2748, 0.3888, 0.7751], ["La", 0.7477, 0.7205, 0.7902], ["O", 0.5505, 0.2766, 0.7452], ["Dy", 0.621, 0.3457, 0.8226], ["La", 0.9249, 0.1135, 0.6314], ["O", 0.8328, 0.6755, 0.6069], ["O", 0.5353, 0.9767, 0.7756], ["O", 0.6942, 0.8982, 0.6054], ["O", 0.502, 0.4727, 0.6028], ["La", 0.3383, 0.1396, 0.8678], ["O", 0.1307, 0.8623, 0.9108], ["La", 0.4094, 0.2864, 0.6339], ["La", 0.5666, 0.6748, 0.628], ["O", 0.2635, 0.1553, 0.9105], ["O", 0.2456, 0.9036, 0.7952], ["O", 0.0831, 0.6634, 0.849], ["La", 0.6769, 0.8141, 0.8603], ["O", 0.2409, 0.628, 0.6745], ["O", 0.5735, 0.4774, 0.7944], ["La", 0.0617, 0.1506, 0.7712], ["O", 0.7654, 0.3162, 0.7957], ["O", 0.7958, 0.0594, 0.8523], ["La", 0.7917, 0.4319, 0.7542], ["O", 0.7872, 0.3658, 0.7074], ["O", 0.5191, 0.1212, 0.838], ["La", 0.2477, 0.5803, 0.7514], ["O", 0.0853, 0.5438, 0.9112], ["Dy", 0.0272, 0.2004, 0.8561], ["O", 0.7859, 0.6411, 0.7427], ["La", 0.8264, 0.7506, 0.6963], ["O", 0.8185, 0.1642, 0.9596], ["La", 0.7508, 0.0957, 0.8019], ["La", 0.6607, 0.1405, 0.8746], ["La", 0.9067, 0.5384, 0.8822], ["O", 0.2486, 0.6118, 0.7987], ["O", 0.9386, 0.6321, 0.7939], ["La", 0.0172, 0.6826, 0.9414], ["O", 0.1785, 0.4281, 0.855], ["O", 0.8105, 0.735, 0.8378], ["Dy", 0.3229, 0.0153, 0.9357], ["O", 0.5369, 0.8984, 0.8907], ["O", 0.3729, 0.1887, 0.963], ["La", 0.6424, 0.9284, 0.7329], ["O", 0.1051, 0.0533, 0.8563], ["O", 0.764, 0.8437, 0.9079], ["O", 0.0021, 0.0027, 0.6032], ["O", 0.3174, 0.0945, 0.6727], ["O", 0.44, 0.5608, 0.9116], ["La", 0.5538, 0.2464, 0.6965], ["Dy", 0.3857, 0.539, 0.6897], ["La", 0.0558, 0.784, 0.7547], ["O", 0.6309, 0.8329, 0.8047], ["La", 0.3506, 0.4687, 0.8206], ["O", 0.2189, 0.1159, 0.7427], ["O", 0.41, 0.3573, 0.7034], ["O", 0.2676, 0.8048, 0.7374], ["O", 0.2079, 0.834, 0.9653], ["O", 0.6262, 0.7984, 0.9625], ["Dy", 0.0147, 0.8466, 0.6301], ["O", 0.1272, 0.3059, 0.6058], ["Dy", 0.9884, 0.3354, 0.9332], ["O", 0.3554, 0.6544, 0.6061], ["Dy", 0.6556, 0.652, 0.9338], ["O", 0.7474, 0.5276, 0.916], ["O", 0.5074, 0.0186, 0.9602], ["La", 0.8177, 0.4686, 0.6335], ["O", 0.5096, 0.1534, 0.9087], ["La", 0.0126, 0.9956, 0.9133], ["O", 0.98, 0.9176, 0.7864], ["O", 0.8236, 0.9339, 0.7134], ["Dy", 0.1787, 0.4962, 0.6319], ["La", 0.0131, 0.4505, 0.6955], ["O", 0.189, 0.8761, 0.6058], ["O", 0.032, 0.0086, 0.9593], ["La", 0.0104, 0.4862, 0.8161], ["La", 0.32, 0.3485, 0.9355], ["O", 0.4403, 0.6803, 0.8466], ["O", 0.1589, 0.3639, 0.9626], ["O", 0.9701, 0.339, 0.6522], ["O", 0.9343, 0.6709, 0.6594], ["La", 0.3918, 0.0414, 0.7569], ["O", 0.7911, 0.3805, 0.8507], ["O", 0.3393, 0.4455, 0.6489], ["O", 0.023, 0.2086, 0.903], ["O", 0.0062, 0.2418, 0.8119], ["La", 0.6514, 0.9647, 0.9327], ["La", 0.6599, 0.3189, 0.9394], ["O", 0.9922, 0.9997, 0.6584], ["O", 0.9353, 0.4628, 0.9639], ["O", 0.6028, 0.378, 0.6562], ["O", 0.4701, 0.6475, 0.7318], ["La", 0.4042, 0.8337, 0.8128], ["La", 0.4655, 0.4314, 0.7491], ["O", 0.4335, 0.3352, 0.8446], ["O", 0.1722, 0.3914, 0.7131], ["O", 0.4971, 0.0136, 0.7104]]}, "definitions": "The barrier for holes is the channel's valence edge less the insulator's, and that for electrons is the insulator's conduction edge less the channel's. By our own rule, the glass's valence edge passes over one filled level for every 20 anions, which in oxides usually puts it 0.2 to 0.7 eV under the highest, and with nitrogen can put it further. Its conduction edge passes over up to as many empty levels that are spread over fewer than ten atoms.", "run_times": ["r²SCAN and HSE06 on the channel's crystal in our DFT code (4 atoms): 11 s on 16 vCPUs (Intel Xeon).", "melt, quench and vibrations of the glass with PET-MAD, 6 runs (90 atoms): 1,246 to 1,771 s each on 4 vCPUs (AMD EPYC).", "r²SCAN relaxation of the glass in our DFT code, 6 runs (90 atoms): 284 to 1,079 s each on 16 vCPUs (Intel Xeon).", "levels of the glass in our DFT code, once with HSE06 and twice with dielectric-dependent PBE0, 6 runs (90 atoms): 351 to 621 s each on 16 vCPUs (Intel Xeon).", "melt and quench of the insulator on the channel with PET-MAD, 10 runs (277 atoms): 611 to 4,599 s each on 16 vCPUs (AMD EPYC, Intel Xeon).", "r²SCAN relaxation of the stack in our DFT code, 10 runs (367 atoms): 597 to 1,580 s each on 16 vCPUs (Intel Xeon)."]}